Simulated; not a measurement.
{"formula": "Fr2NaIrF6", "space_group": "Fm-3m", "property": "spin–orbit splittings at the band edges", "method": {"name": "r²SCAN with spin–orbit coupling", "program": "dft", "known_error": "In our tests on 11 semiconductors with no atom heavier than tellurium, r²SCAN's split-off energies were typically 5% under the measured ones (in Carrier and Wei, arXiv:cond-mat/0403409), while its gaps are usually too narrow, and its spin splittings have had only one test against measurement (Sakano et al., arXiv:1205.3005)."}, "notes": ["The bands, and so the gap, were made self-consistent with spin–orbit coupling, with no atom moved.", "The crystal has an inversion, which with time reversal keeps every level twofold, so no band's spins are split.", "The remaining notes are on the crystal's structure and ground state.", "Nearly all the compounds of Fr from which the hull is built are copies of like elements' compounds, so a missing competing phase is likelier than usual.", "In our tests on compounds of Rh, Ir, Pd, Pt or Au with oxygen or a halogen, the gap in r²SCAN was typically 30 to 50% narrower than HSE06's, which may itself be too wide.", "With spin–orbit coupling a gap in r²SCAN is usually too narrow, so it needn't be nearer the real one than the gap without."], "values": {"r²SCAN_gap_without_the_coupling_eV": 2.81, "r²SCAN_gap_with_the_coupling_eV": 2.5, "valence_top_at": "X", "conduction_bottom_at": "X", "valence_split_off_energy_eV": 0.75, "valence_spin_splitting_meV": 0, "valence_spin_splitting_coefficient_α_eV_Å": 0, "conduction_spin_splitting_meV": 0, "conduction_spin_splitting_coefficient_α_eV_Å": 0}, "structure": {"cell": {"a": 8.887}, "sites": [["Fr", "8c", 0.25, 0.25, 0.25], ["Na", "4a", 0, 0, 0], ["Ir", "4b", 0.5, 0.5, 0.5], ["F", "24e", 0.271, 0, 0]], "relaxed_in": "r²SCAN", "starting_structure": "a guess, made by putting other elements into another crystal's structure, with its cell estimated from like compounds, by learned potentials and a fit to DFT's volumes"}, "ground_state": {"method": "r²SCAN", "program": "dft", "energy_above_hull_meV_per_atom": 2, "magnetic_order": "none"}, "notes_on_the_results": {"notes": ["Without the coupling, the valence edge at W has three levels within 79 meV. With it, the second pair of levels there lies 733 meV lower than the first, and the third 778 meV lower. That fits one threefold level which the crystal field has split, with a split-off energy of 753 meV, though the levels' orbitals weren't examined. The coupling has the reverse of its sign in p orbitals, so papers often give this energy a minus sign.", "Without the coupling, the conduction edge isn't a threefold level that lies clear of the other bands, so it gets no split-off energy."]}, "run_times": {"this_property": ["r²SCAN+SOC single point with band energies (10 atoms, 4×4×4 k-mesh, with a search for the band edges over many further k-points): 24 s on 16 vCPUs (AMD EPYC)."]}}